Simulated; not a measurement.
{"formula": "La2AgGaS5", "space_group": "Cmc2_1", "property": "infrared spectrum", "method": {"name": "r²SCAN, from the harmonic vibrations at Γ and the Born charges", "program": "dft", "known_error": "In our tests of r²SCAN on 200 measured infrared and Raman lines of 41 crystals, half of the frequencies were within 1.6% and nine in ten within 7%, soft ones worst, but no intensity was compared with a measurement."}, "notes": ["By symmetry, the optical modes are 9A2, seen in Raman spectra alone; and 17A1 + 8B1 + 17B2, seen in both Raman and infrared spectra.", "Only a few kinds of bond are examined in naming a mode's motion, so it may also stretch others.", "The lines are at their harmonic, transverse frequencies. Stability away from Γ wasn't calculated. Intensities are areas, averaged over directions and for a mole of the formula as it's written. A relative one has the largest as 100, and is null where symmetry forbids the line. Brackets give the direction of the field that is absorbed. Only the main shares of the kinetic energy are given.", "The remaining notes are on the crystal's structure and ground state.", "r²SCAN puts Cu's and Ag's filled d levels too high, so such a compound's gap is typically 0.6 to 1.1 eV too narrow, and can close."], "values": {"infrared_active_lines": 42, "strongest_line_cm-1": 201, "its_intensity_km_per_mol": 818, "total_intensity_km_per_mol": 4217, "highest_polar_longitudinal_frequency_cm-1": 375, "lines": [{"frequency_cm-1": 40, "symmetry": "B2 (∥ b)", "relative_intensity": 0, "raman_active": true, "kinetic_energy": "Ag 74%, La 20%"}, {"frequency_cm-1": 43, "symmetry": "A1 (∥ c)", "relative_intensity": 0, "raman_active": true, "kinetic_energy": "La 62%, Ag 19%"}, {"frequency_cm-1": 45, "symmetry": "A2", "relative_intensity": null, "raman_active": true, "kinetic_energy": "Ag 80%"}, {"frequency_cm-1": 55, "symmetry": "A1 (∥ c)", "relative_intensity": 0, "raman_active": true, "kinetic_energy": "Ag 64%, S 17%"}, {"frequency_cm-1": 56, "symmetry": "B1 (∥ a)", "relative_intensity": 0, "raman_active": true, "kinetic_energy": "Ag 77%"}, {"frequency_cm-1": 61, "symmetry": "A1 (∥ c)", "relative_intensity": 2, "raman_active": true, "kinetic_energy": "Ag 58%, La 25%"}, {"frequency_cm-1": 65, "symmetry": "A2", "relative_intensity": null, "raman_active": true, "kinetic_energy": "La 77%, S 21%"}, {"frequency_cm-1": 72, "symmetry": "B2 (∥ b)", "relative_intensity": 2, "raman_active": true, "kinetic_energy": "La 63%, Ag 25%"}, {"frequency_cm-1": 76, "symmetry": "B2 (∥ b)", "relative_intensity": 0, "raman_active": true, "kinetic_energy": "Ag 50%, La 35%"}, {"frequency_cm-1": 78, "symmetry": "A2", "relative_intensity": null, "raman_active": true, "kinetic_energy": "La 75%, Ag 17%"}, {"frequency_cm-1": 83, "symmetry": "B1 (∥ a)", "relative_intensity": 0, "raman_active": true, "kinetic_energy": "La 86%"}, {"frequency_cm-1": 86, "symmetry": "A1 (∥ c)", "relative_intensity": 0, "raman_active": true, "kinetic_energy": "Ga 48%, S 24%, Ag 17%"}, {"frequency_cm-1": 87, "symmetry": "B2 (∥ b)", "relative_intensity": 10, "raman_active": true, "kinetic_energy": "Ga 43%, S 28%, La 21%"}, {"frequency_cm-1": 91, "symmetry": "B1 (∥ a)", "relative_intensity": 1, "raman_active": true, "kinetic_energy": "Ga 57%, La 24%, S 19%"}, {"frequency_cm-1": 93, "symmetry": "A2", "relative_intensity": null, "raman_active": true, "kinetic_energy": "Ga 72%, S 23%"}, {"frequency_cm-1": 102, "symmetry": "A1 (∥ c)", "relative_intensity": 9, "raman_active": true, "kinetic_energy": "La 55%, S 23%, Ga 20%"}, {"frequency_cm-1": 108, "symmetry": "B2 (∥ b)", "relative_intensity": 5, "raman_active": true, "kinetic_energy": "La 79%"}, {"frequency_cm-1": 111, "symmetry": "A1 (∥ c)", "relative_intensity": 2, "raman_active": true, "kinetic_energy": "La 69%, S 17%"}, {"frequency_cm-1": 116, "symmetry": "B2 (∥ b)", "relative_intensity": 2, "raman_active": true, "kinetic_energy": "La 41%, Ga 30%, S 28%"}, {"frequency_cm-1": 132, "symmetry": "A2", "relative_intensity": null, "raman_active": true, "kinetic_energy": "S 88%"}, {"frequency_cm-1": 133, "symmetry": "A1 (∥ c)", "relative_intensity": 0, "raman_active": true, "kinetic_energy": "La 84%"}, {"frequency_cm-1": 133, "symmetry": "B2 (∥ b)", "relative_intensity": 0, "raman_active": true, "kinetic_energy": "La 43%, S 30%, Ga 26%"}, {"frequency_cm-1": 133, "symmetry": "B1 (∥ a)", "relative_intensity": 16, "raman_active": true, "kinetic_energy": "S 86%"}, {"frequency_cm-1": 154, "symmetry": "A1 (∥ c)", "relative_intensity": 11, "raman_active": true, "kinetic_energy": "S 92%"}, {"frequency_cm-1": 160, "symmetry": "B2 (∥ b)", "relative_intensity": 22, "raman_active": true, "kinetic_energy": "S 70%, La 17%"}, {"frequency_cm-1": 173, "symmetry": "A1 (∥ c)", "relative_intensity": 2, "raman_active": true, "kinetic_energy": "S 86%"}, {"frequency_cm-1": 176, "symmetry": "B1 (∥ a)", "relative_intensity": 32, "raman_active": true, "kinetic_energy": "S 91%"}, {"frequency_cm-1": 177, "symmetry": "A2", "relative_intensity": null, "raman_active": true, "kinetic_energy": "S 91%"}, {"frequency_cm-1": 181, "symmetry": "B2 (∥ b)", "relative_intensity": 29, "raman_active": true, "kinetic_energy": "S 90%"}, {"frequency_cm-1": 188, "symmetry": "A2", "relative_intensity": null, "raman_active": true, "kinetic_energy": "S 94%"}, {"frequency_cm-1": 188, "symmetry": "B1 (∥ a)", "relative_intensity": 78, "raman_active": true, "kinetic_energy": "S 88%"}, {"frequency_cm-1": 201, "symmetry": "A1 (∥ c)", "relative_intensity": 100, "raman_active": true, "kinetic_energy": "S 85%"}, {"frequency_cm-1": 207, "symmetry": "B2 (∥ b)", "relative_intensity": 41, "raman_active": true, "kinetic_energy": "S 87%"}, {"frequency_cm-1": 211, "symmetry": "A1 (∥ c)", "relative_intensity": 9, "raman_active": true, "kinetic_energy": "S 86%"}, {"frequency_cm-1": 218, "symmetry": "B1 (∥ a)", "relative_intensity": 31, "raman_active": true, "kinetic_energy": "S 94%"}, {"frequency_cm-1": 219, "symmetry": "A2", "relative_intensity": null, "raman_active": true, "kinetic_energy": "S 92%"}, {"frequency_cm-1": 223, "symmetry": "B2 (∥ b)", "relative_intensity": 3, "raman_active": true, "kinetic_energy": "S 90%"}, {"frequency_cm-1": 234, "symmetry": "A1 (∥ c)", "relative_intensity": 0, "raman_active": true, "kinetic_energy": "S 92%"}, {"frequency_cm-1": 250, "symmetry": "B2 (∥ b)", "relative_intensity": 2, "raman_active": true, "kinetic_energy": "S 97%"}, {"frequency_cm-1": 265, "symmetry": "A1 (∥ c)", "relative_intensity": 0, "raman_active": true, "kinetic_energy": "S 92%"}, {"frequency_cm-1": 271, "symmetry": "B2 (∥ b)", "relative_intensity": 4, "raman_active": true, "kinetic_energy": "S 94%"}, {"frequency_cm-1": 291, "symmetry": "B2 (∥ b)", "relative_intensity": 5, "raman_active": true, "kinetic_energy": "S 90%"}, {"frequency_cm-1": 292, "symmetry": "A1 (∥ c)", "relative_intensity": 20, "raman_active": true, "kinetic_energy": "S 79%, Ga 20%", "motion": "stretches Ga–S"}, {"frequency_cm-1": 296, "symmetry": "A1 (∥ c)", "relative_intensity": 3, "raman_active": true, "kinetic_energy": "S 91%"}, {"frequency_cm-1": 298, "symmetry": "B1 (∥ a)", "relative_intensity": 30, "raman_active": true, "kinetic_energy": "S 78%, Ga 22%", "motion": "stretches Ga–S"}, {"frequency_cm-1": 299, "symmetry": "A2", "relative_intensity": null, "raman_active": true, "kinetic_energy": "S 80%, Ga 20%", "motion": "stretches Ga–S"}, {"frequency_cm-1": 305, "symmetry": "B2 (∥ b)", "relative_intensity": 6, "raman_active": true, "kinetic_energy": "S 87%"}, {"frequency_cm-1": 326, "symmetry": "B2 (∥ b)", "relative_intensity": 22, "raman_active": true, "kinetic_energy": "S 78%, Ga 21%", "motion": "stretches Ga–S"}, {"frequency_cm-1": 329, "symmetry": "A1 (∥ c)", "relative_intensity": 0, "raman_active": true, "kinetic_energy": "S 80%, Ga 19%", "motion": "stretches Ga–S"}, {"frequency_cm-1": 360, "symmetry": "A1 (∥ c)", "relative_intensity": 11, "raman_active": true, "kinetic_energy": "S 80%, Ga 20%", "motion": "stretches Ga–S"}, {"frequency_cm-1": 375, "symmetry": "B2 (∥ b)", "relative_intensity": 0, "raman_active": true, "kinetic_energy": "S 74%, Ga 26%", "motion": "stretches Ga–S"}]}, "structure": {"cell": {"a": 3.954, "b": 17.635, "c": 11.471}, "sites": [["Ag", "4a", 0, 0.2261, 0], ["La", "4a", 0, 0.1215, 0.34], ["La", "4a", 0, 0.128, 0.7231], ["Ga", "4a", 0, 0.4341, 0.5735], ["S", "4a", 0, 0.0409, 0.9701], ["S", "4a", 0, 0.2916, 0.3473], ["S", "4a", 0, 0.3194, 0.6642], ["S", "4a", 0, 0.3674, 0.0266], ["S", "4a", 0, 0.4982, 0.7475]], "relaxed_in": "r²SCAN", "starting_structure": "a calculated one from the Alexandria database"}, "ground_state": {"method": "r²SCAN", "program": "dft", "energy_above_hull_meV_per_atom": 42, "magnetic_order": "none"}, "notes_on_the_results": {"notes": ["The Born charges, as means over directions and each element's atoms, are 1.12 for Ag, 4.34 for La, 2.81 for Ga and −2.52 for S. A line's dipole needn't follow from the mean Born charges, since their principal values run from 0.83 to 1.35 for Ag and from −3.59 to −1.61 for S."]}, "run_times": {"this_property": ["r²SCAN DFPT Γ-point phonons, permittivity and Born charges with their ground state (18 atoms, 40 k-points, further k-points of its own for the field's response): 89 s on 16 vCPUs (AMD EPYC)."]}}